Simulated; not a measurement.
{"formula": "Tb7MnI12", "space_group": "R-3", "property": "band gap", "method": {"name": "HSE06, without phonons or spin–orbit coupling", "program": "our DFT code", "known_error": "In our tests on 44 magnetic insulators of 3d metals, HSE06 missed the measured gap, mostly an edge of absorption, by 0.7 eV on average, and was usually too wide."}, "notes": ["Whether the gap is direct is judged in the zone of the magnetic cell, which is twice as large as the crystal's primitive cell and folds its bands.", "Spin–orbit coupling, which is left out, may narrow this gap.", "In our tests on 207 iodides, it took 0.2 eV off the gap in the median, and up to 0.5.", "Real 4f levels can lie within the gap, and absorb light below it.", "HSE06 can hold up moments and open a false gap in a compound that is really a metal, as many with one d electron or a mixed valence are.", "HSE06 with spin–orbit coupling isn't set up here for magnets.", "The remaining notes are on the crystal's structure and ground state.", "Tb is calculated as trivalent, with its 4f electrons held in the core, so their moment and levels are left out. Its PAW file is pslibrary's, regenerated with an added f projector that was set by agreement with VASP.", "r²SCAN+rVV10 can choose the wrong magnetic order, or give one to a crystal that really has none."], "caution": "Some of these results are doubtful; see the notes after them.", "values": {"band_gap_eV": 0.7, "gap_type": "indirect, but nearly direct", "least_direct_gap_eV": 0.72, "band_gap_with_spin_orbit_eV": null}, "structure": {"cell": {"a": 15.415, "c": 10.676}, "sites": [["Tb", "3a", 0, 0, 0], ["Tb", "18f", 0.0445, 0.1609, 0.3579], ["Mn", "3b", 0, 0, 0.5], ["I", "18f", 0.016, 0.5874, 0.1601], ["I", "18f", 0.0508, 0.1823, 0.8401]], "relaxed_in": "r²SCAN+rVV10", "starting_structure": "a calculated one from the Materials Project"}, "ground_state": {"method": "r²SCAN+rVV10", "program": "our DFT code", "energy_above_hull_meV_per_atom": 3, "band_gap_eV": 0.33, "magnetic_order_without_4f_moments": "antiferromagnetic"}, "notes_on_the_results": {"notes": ["HSE06's state is the lower of two that were found with the d or f orbitals filled differently, by 54 meV per atom."]}, "run_times": {"this_property": ["Our DFT code, HSE06 single point with band energies, 2 runs (40 atoms, 4 k-points, bands at 1 k-point, spin-polarised): 16 to 18 min each on 32 vCPUs.", "Our DFT code, PBEsol+U single point, 2 runs (40 atoms, 4 k-points, spin-polarised): 67 to 92 s each on 4 vCPUs (AMD EPYC).", "Our DFT code, PBEsol+U search for the lowest filling of the orbitals (40 atoms, 4 k-points, spin-polarised, light settings): 51 s on 4 vCPUs (AMD EPYC).", "Together these used 19 vCPU-hours."]}}